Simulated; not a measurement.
{"material": "amorphous SiO₂/largely crystalline HfO₂ with an oxide layer of 50% Sm and 50% V", "family": "dipole layers between amorphous silica and largely crystalline hafnia", "design": {"dopant": "Sm", "codopant": "V", "share": 50}, "added_cations_1e14_per_cm2": {"Sm": 3.63, "V": 3.63}, "method": "Learned potentials made this structure. NEP89 quenched the two films, and PET-MAD relaxed them, and then, with every mass set to 25 u, melted the middle of the stack at 5000 K, held it at 3200 K for 4.5 ps, cooled it to 1400 K in 9 ps and then to 100 K, and relaxed it. r²SCAN in our DFT code at 500 eV (PAW, Γ point, dipole correction) then relaxed it for up to 12 steps, towards 0.12 eV/Å. Atoms tagged 0 stayed where the potentials put them, and those tagged 2 moved as one body. The undoped stacks' and crystalline oxides' values were calculated beforehand in our DFT code, with the same PAW files. A threshold shift is the vacuum step of a blank, which is the same stack with a layer of HfO₂, less this stack's. The learned potential is poor for open 4f shells, so it melted Y in place of Sm, and only the DFT relaxation tells the two apart. There Sm is trivalent, with its 4f electrons held in the core, so their levels are left out of the gap.", "check_against_measurements": "This method missed its check: for six elements, differences between mean shifts were 0.32 V off, where 0.25 was allowed and predicting no change gives 0.44. That supports a large change's direction, and not its size. The other quantities are unchecked. No measured shift was compared for Sm. No measured shift was compared for V.", "limits": "There is no silicon channel, gate metal or fixed charge, and the layer was put at the interface by hand. The potentials have no explicit long-range electrostatics. PET-MAD's energies favour large dipoles more than r²SCAN's do, so it probably exaggerates differences between layers. The slab's free faces can set its gap. The melt's height is fixed by an assumed volume for each oxide, which the added thickness mostly repeats.", "note": "This is one small glass. Its step scatters from glass to glass by 0.6 to 1.2 V, depending on the layer, so only the mean of many is a prediction. A state's shares are as our DFT code divides it among the atoms, and another division would give other shares.", "caution": "Some of these results are doubtful; see the notes after them.", "zero_of_the_shifts": "The blank only adds HfO₂ to HfO₂, which should shift nothing, yet its vacuum step lies 0.26 ± 0.05 V from that of the stack with no layer, for an unknown cause. So the zero of these shifts is unsure by about that much, and those from the blank were mostly more negative than the measured ones. This layer's mean shift is negative from the blank and positive from the stack with no layer, so the calculation doesn't show which way it moves a threshold.", "threshold_shift_of_all_cells_V": {"mean": -0.241, "standard_error": 0.066, "cells": 127, "mean_from_the_stack_with_no_layer": 0.026}, "r2SCAN": {"vacuum_step_hafnia_less_silica_eV": -0.006, "slab_gap_eV": 1.622, "highest_filled_state_shares": {"Si": 0.0, "O": 0.95, "Hf": 0.05, "Sm": 0.0, "V": 0.0}, "lowest_empty_state_shares": {"Si": 0.01, "O": 0.24, "Hf": 0.01, "Sm": 0.0, "V": 0.74}, "threshold_shift_V": -1.235, "largest_force_left_eV_per_angstrom": 0.634, "dopants": {"Sm": {"effective_coordination_number": 6.08, "oxygen_bond_angstrom": 2.385, "share_of_its_oxygens_on_Si": 0.24, "share_of_its_oxygens_on_Hf": 0.72}, "V": {"effective_coordination_number": 3.89, "oxygen_bond_angstrom": 1.731, "share_of_its_oxygens_on_Si": 0.29, "share_of_its_oxygens_on_Hf": 0.47}}, "Si_O_Si_bridges": 43, "oxygens_on_one_Si": 10, "O_O_bonds": 0}, "structure_from_the_learned_potentials": {"cell_angstrom": [10.5, 10.5, 30.0], "elements": "Si Si O O O O Si Si O Si Si Si O O Si O O O O O Si Si Si O Si Si O O Si Si O Si O O O O O Si Si O O O O O O O O O O O Si O Si O O O Si O O O Si O O O O O O O O Si Si O O O O O Hf Hf Hf O O O Hf O O O O O Hf O Hf O Hf O O O O Hf O O Hf O Hf Hf Hf O O Hf Hf O Hf O O O O O Hf O O O O O Hf Hf Hf O Hf O Hf O O O O O O Hf O O O O O Hf O Hf Sm O O Sm V Sm O O O O O O O O V Sm O V V O O O O O", "tags": "111011101000100000101010100111110001000011100110010010100101111001100101112111111212122221212121122212221112112222121112212121122211112222221121111111111111111111111111", "positions_angstrom": [[10.209, 7.701, 11.978], [7.952, 1.197, 9.356], [2.56, 5.811, 9.836], [2.651, 1.291, 7.422], [10.182, 6.2, 11.352], [8.774, 7.827, 12.764], [2.489, 8.98, 12.898], [8.625, 1.405, 6.313], [7.937, 4.578, 11.626], [2.862, 2.906, 7.353], [1.826, 6.92, 8.706], [10.411, 3.842, 6.263], [3.604, 8.147, 13.718], [6.499, 3.457, 7.586], [7.624, 4.631, 7.63], [4.256, 3.054, 6.431], [7.015, 5.874, 6.806], [8.949, 10.359, 5.89], [7.454, 10.001, 12.447], [7.37, 8.236, 5.765], [10.405, 10.465, 10.886], [3.783, 0.12, 7.46], [3.653, 4.53, 10.065], [3.461, 9.398, 6.429], [7.395, 8.391, 12.095], [7.291, 8.768, 8.971], [8.755, 1.414, 7.956], [1.109, 4.741, 15.588], [10.046, 4.971, 15.169], [7.006, 4.126, 10.332], [9.234, 3.651, 15.698], [4.801, 7.08, 13.515], [2.096, 7.242, 5.56], [6.136, 8.044, 8.081], [7.091, 1.838, 5.827], [4.218, 5.802, 12.728], [9.135, 4.276, 7.176], [0.604, 6.722, 6.047], [6.324, 7.329, 6.617], [3.176, 3.6, 8.811], [5.256, 3.624, 13.854], [10.065, 8.897, 10.858], [7.182, 2.486, 10.01], [7.843, 4.937, 9.194], [9.776, 2.42, 5.681], [7.351, 8.135, 10.476], [1.613, 8.36, 9.389], [1.421, 3.504, 6.846], [3.222, 7.095, 7.882], [10.483, 3.546, 11.894], [3.409, 7.758, 6.404], [8.639, 8.682, 8.012], [9.535, 4.826, 12.072], [4.869, 7.239, 5.895], [3.128, 9.192, 11.4], [10.0, 7.893, 5.782], [8.78, 8.806, 6.363], [1.4, 0.26, 10.283], [7.026, 10.352, 9.219], [5.374, 4.573, 10.188], [4.008, 4.207, 13.044], [5.164, 6.563, 15.01], [3.393, 3.728, 11.514], [5.224, 0.85, 7.235], [3.758, 9.966, 8.921], [10.355, 0.537, 12.446], [6.089, 7.73, 12.778], [0.204, 5.249, 5.426], [0.657, 6.54, 7.664], [2.538, 9.576, 9.952], [5.748, 2.313, 6.714], [9.205, 0.825, 10.304], [3.115, 1.474, 19.917], [5.951, 2.567, 20.976], [7.837, 2.449, 24.568], [7.674, 2.588, 17.271], [7.833, 7.57, 20.577], [4.221, 3.204, 20.284], [4.756, 6.98, 19.885], [7.986, 2.114, 12.771], [1.964, 3.201, 17.695], [2.587, 5.953, 24.562], [0.619, 7.676, 20.368], [10.279, 2.451, 24.511], [10.416, 4.376, 18.569], [7.839, 5.947, 24.563], [2.58, 9.452, 24.566], [10.233, 7.704, 22.554], [8.984, 7.7, 24.141], [0.682, 9.64, 15.796], [6.397, 9.448, 23.041], [1.162, 5.748, 20.785], [8.984, 0.698, 24.143], [6.708, 7.642, 18.93], [7.51, 4.195, 22.752], [4.968, 9.095, 20.02], [7.402, 9.454, 21.141], [3.731, 0.7, 24.141], [4.983, 0.698, 22.556], [7.512, 0.696, 22.755], [1.258, 1.882, 19.04], [4.984, 7.698, 22.554], [3.731, 7.701, 24.138], [3.733, 4.2, 24.143], [8.84, 0.346, 20.647], [8.11, 10.218, 17.119], [0.91, 2.815, 20.752], [1.147, 5.953, 23.035], [6.183, 9.557, 18.34], [3.751, 5.1, 19.832], [6.397, 5.947, 23.04], [7.511, 7.7, 22.753], [4.983, 4.199, 22.558], [10.234, 0.7, 22.555], [1.43, 9.526, 20.832], [10.28, 5.952, 24.508], [8.666, 4.631, 17.372], [5.215, 3.059, 18.575], [6.313, 6.189, 20.965], [2.261, 7.704, 22.747], [2.262, 0.703, 22.75], [9.297, 6.285, 20.567], [6.396, 2.446, 23.041], [7.078, 2.612, 19.341], [1.144, 9.453, 23.036], [8.679, 2.402, 20.703], [2.126, 0.37, 15.659], [10.275, 9.453, 24.51], [1.148, 2.452, 23.038], [2.586, 2.452, 24.567], [4.521, 6.766, 17.799], [6.339, 1.088, 15.654], [7.974, 4.405, 19.289], [3.552, 2.054, 15.897], [5.022, 9.448, 24.509], [8.984, 4.197, 24.139], [5.028, 2.448, 24.515], [5.03, 5.952, 24.514], [7.832, 9.449, 24.574], [2.262, 4.202, 22.752], [2.827, 7.713, 19.682], [9.771, 4.275, 20.491], [10.234, 4.198, 22.553], [3.16, 9.831, 19.478], [1.399, 2.302, 12.866], [3.644, 4.567, 16.291], [1.169, 1.965, 15.076], [5.453, 3.242, 16.029], [2.426, 3.49, 15.922], [10.324, 9.379, 17.697], [9.654, 5.277, 13.647], [4.403, 10.076, 17.794], [1.079, 8.129, 12.781], [2.4, 10.436, 13.636], [7.212, 0.595, 19.282], [9.427, 8.872, 19.86], [9.49, 6.074, 16.25], [8.876, 0.749, 14.792], [5.769, 6.771, 16.623], [1.926, 5.561, 18.511], [6.73, 5.292, 16.809], [7.872, 1.116, 16.206], [8.6, 0.711, 13.073], [1.834, 0.09, 17.98], [0.641, 7.41, 18.398], [10.049, 0.805, 19.02], [6.435, 8.291, 16.553], [2.686, 3.735, 13.875]]}, "structure_after_r2SCAN": {"cell_angstrom": [10.5, 10.5, 30.0], "elements": "Si Si O O O O Si Si O Si Si Si O O Si O O O O O Si Si Si O Si Si O O Si Si O Si O O O O O Si Si O O O O O O O O O O O Si O Si O O O Si O O O Si O O O O O O O O Si Si O O O O O Hf Hf Hf O O O Hf O O O O O Hf O Hf O Hf O O O O Hf O O Hf O Hf Hf Hf O O Hf Hf O Hf O O O O O Hf O O O O O Hf Hf Hf O Hf O Hf O O O O O O Hf O O O O O Hf O Hf Sm O O Sm V Sm O O O O O O O O V Sm O V V O O O O O", "tags": "111011101000100000101010100111110001000011100110010010100101111001100101112111111212122221212121122212221112112222121112212121122211112222221121111111111111111111111111", "positions_angstrom": [[10.114, 7.645, 11.885], [7.942, 1.203, 9.354], [2.511, 5.824, 9.807], [2.651, 1.291, 7.422], [10.063, 6.16, 11.227], [8.699, 7.803, 12.713], [2.385, 8.971, 12.863], [8.625, 1.405, 6.313], [7.811, 4.559, 11.613], [2.862, 2.906, 7.353], [1.826, 6.92, 8.706], [10.411, 3.842, 6.263], [3.502, 8.161, 13.702], [6.499, 3.457, 7.586], [7.624, 4.631, 7.63], [4.256, 3.054, 6.431], [7.015, 5.874, 6.806], [8.949, 10.359, 5.89], [7.291, 9.921, 12.446], [7.37, 8.236, 5.765], [10.313, 10.38, 10.874], [3.783, 0.12, 7.46], [3.604, 4.556, 10.033], [3.461, 9.398, 6.429], [7.28, 8.311, 12.079], [7.291, 8.768, 8.971], [8.755, 1.414, 7.956], [0.68, 4.707, 15.608], [9.675, 4.899, 15.05], [6.937, 4.121, 10.3], [8.725, 3.611, 15.422], [4.611, 7.025, 13.406], [2.096, 7.242, 5.56], [6.136, 8.044, 8.081], [7.091, 1.838, 5.827], [3.906, 5.867, 12.524], [9.135, 4.276, 7.176], [0.604, 6.722, 6.047], [6.324, 7.329, 6.617], [3.176, 3.6, 8.811], [5.003, 3.662, 13.524], [9.956, 8.824, 10.739], [7.14, 2.484, 9.975], [7.843, 4.937, 9.194], [9.776, 2.42, 5.681], [7.277, 8.098, 10.456], [1.6, 8.379, 9.344], [1.421, 3.504, 6.846], [3.222, 7.095, 7.882], [10.327, 3.478, 11.767], [3.409, 7.758, 6.404], [8.639, 8.682, 8.012], [9.431, 4.783, 11.966], [4.869, 7.239, 5.895], [3.106, 9.162, 11.384], [10.0, 7.893, 5.782], [8.78, 8.806, 6.363], [1.342, 0.218, 10.353], [7.026, 10.352, 9.219], [5.314, 4.58, 10.162], [3.692, 4.272, 12.885], [4.884, 6.321, 14.846], [3.197, 3.718, 11.389], [5.224, 0.85, 7.235], [3.758, 9.966, 8.921], [10.17, 0.318, 12.472], [5.978, 7.606, 12.735], [0.204, 5.249, 5.426], [0.657, 6.54, 7.664], [2.518, 9.575, 9.952], [5.748, 2.313, 6.714], [9.204, 0.838, 10.281], [2.256, 1.502, 19.593], [5.053, 2.544, 20.591], [6.921, 2.396, 24.178], [7.043, 2.591, 16.991], [7.016, 7.551, 20.168], [3.385, 3.229, 19.791], [3.877, 7.036, 19.609], [7.982, 1.973, 12.81], [1.638, 3.196, 17.579], [1.671, 5.901, 24.172], [-0.201, 7.61, 19.934], [9.363, 2.399, 24.121], [9.778, 3.972, 18.241], [6.923, 5.895, 24.173], [1.664, 9.4, 24.176], [9.316, 7.652, 22.164], [8.068, 7.648, 23.751], [0.639, 9.32, 15.572], [5.481, 9.396, 22.651], [0.265, 5.688, 20.469], [8.068, 0.645, 23.753], [5.82, 7.706, 18.524], [6.594, 4.143, 22.362], [4.046, 9.213, 19.572], [6.552, 9.411, 20.72], [2.815, 0.647, 23.751], [4.067, 0.646, 22.166], [6.596, 0.644, 22.365], [0.305, 2.024, 18.665], [4.067, 7.645, 22.164], [2.815, 7.649, 23.748], [2.817, 4.148, 23.753], [8.015, 0.298, 20.245], [7.219, 10.182, 16.841], [0.036, 2.705, 20.46], [0.231, 5.901, 22.645], [5.258, 9.638, 17.957], [2.961, 5.175, 19.465], [5.481, 5.895, 22.65], [6.595, 7.648, 22.363], [4.067, 4.147, 22.168], [9.318, 0.647, 22.165], [0.548, 9.524, 20.444], [9.364, 5.9, 24.118], [8.079, 4.565, 17.106], [4.519, 3.139, 18.192], [5.484, 6.196, 20.557], [1.345, 7.652, 22.357], [1.346, 0.651, 22.36], [8.507, 6.3, 19.951], [5.48, 2.393, 22.651], [6.302, 2.623, 19.063], [0.228, 9.401, 22.646], [7.848, 2.34, 20.402], [1.95, 0.175, 15.723], [9.359, 9.401, 24.12], [0.232, 2.4, 22.648], [1.67, 2.4, 24.177], [3.69, 6.832, 17.461], [5.986, 1.197, 15.072], [7.297, 4.366, 18.98], [3.298, 2.063, 15.731], [4.106, 9.396, 24.119], [8.068, 4.145, 23.748], [4.112, 2.396, 24.125], [4.114, 5.9, 24.124], [6.916, 9.397, 24.184], [1.346, 4.15, 22.362], [1.964, 7.724, 19.364], [9.026, 4.27, 20.152], [9.318, 4.146, 22.163], [2.193, 9.942, 19.223], [1.288, 2.164, 12.783], [3.17, 4.601, 16.117], [0.95, 1.879, 15.047], [5.111, 3.444, 15.715], [2.089, 3.329, 15.842], [9.59, 9.372, 17.166], [9.549, 5.285, 13.508], [3.449, 10.121, 17.224], [1.003, 8.081, 12.646], [2.252, 10.421, 13.577], [6.306, 0.616, 18.906], [8.618, 8.872, 19.435], [9.004, 5.998, 16.071], [8.688, 0.522, 14.917], [5.136, 6.838, 16.52], [1.384, 5.694, 17.787], [6.221, 5.442, 16.767], [7.331, 1.106, 15.962], [8.478, 0.535, 13.155], [0.982, 0.214, 17.71], [-0.125, 7.424, 17.974], [9.159, 0.859, 18.566], [5.547, 8.399, 16.187], [2.397, 3.812, 13.761]]}, "notes_on_the_results": {"known_limit": "Where our DFT code holds a lanthanide's 4f shell in the core, it uses pslibrary's PAW files with an added f projector. That projector was set by agreement with VASP, so a repeat in VASP isn't wholly independent. "}, "run_times": ["melt and quench of 2 cells with the learned potential PET-MAD, 64 runs (168 atoms): 2,203 to 5,305 s each on 4 vCPUs (AMD EPYC, Intel Xeon).", "r²SCAN relaxation in our DFT code, 128 runs (168 atoms): 153 to 782 s each on 16 vCPUs (AMD EPYC, Intel Xeon).", "HSE06 single point in our DFT code, 4 runs (168 atoms): 536 to 917 s each on 16 vCPUs (AMD EPYC)."]}